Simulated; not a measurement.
{"formula": "CsNpBr6", "space_group": "R-3m", "property": "magnetic ground state among collinear orders", "method": {"name": "r²SCAN+U (U = 1 eV on Np)", "program": "dft", "known_error": "Our tests don't give its error for the magnetic order of a compound of Np or Pu, and it can choose the wrong order, or give one to a crystal that really has none."}, "notes": ["The moments are spins alone, and a site's is that within a sphere whose radius is about 0.4 of its atom's shortest bond.", "The values with spin–orbit coupling rest on a further run, with no atom moved and the spins started along c. All the others leave it out. A small change in an actinide's spin doesn't show that the coupling matters little.", "The moments on neptunium are the spins alone, without the orbital moment, which opposes the spin and is usually as large or larger. The real moments on neptunium, and their order, may be quite different, or they may vanish."], "caution": "Some of these results are doubtful; see the notes after them.", "structure": {"cell": {"a": 10.635, "c": 9.604}, "sites": [["Cs", "3a", 0, 0, 0], ["Np", "3b", 0, 0, 0.5], ["Br", "18h", 0.1189, 0.8811, 0.6628]], "relaxed_in": "r²SCAN+U (U = 1 eV on Np)", "starting_structure": "a calculated one from the Open Quantum Materials Database"}, "values": {"magnetic_order": "antiferromagnetic", "kind_of_order_is_decided_in_this_method": true, "net_moment_μB_per_formula_unit": 0.0, "site_moments_μB": {"Np": [2.5, -2.5], "Br": [0.09, -0.09]}, "with_spin_orbit": {"sizes_of_spin_moments_μB": {"Np": 2.29}}, "without_it_on_the_same_k_points": {"sizes_of_spin_moments_μB": {"Np": 2.5}}, "list_of_orders": [{"order": "the ground state's order (spins opposed in half of the Np–Np pairs at 6.90 Å and all at 6.98 Å)", "energy_meV_per_magnetic_atom": -4.8}, {"order": "spins opposed in half of the Np–Np pairs at 6.90 Å and none at 6.98 Å", "energy_meV_per_magnetic_atom": -4.8}, {"order": "spins opposed in all of the Np–Np pairs at 6.90 Å and none at 6.98 Å", "energy_meV_per_magnetic_atom": -3.9}, {"order": "spins opposed in none of the Np–Np pairs at 6.90 Å and all at 6.98 Å", "energy_meV_per_magnetic_atom": -2.6}, {"order": "parallel spins", "energy_meV_per_magnetic_atom": 0}]}, "ground_state": {"method": "r²SCAN+U", "program": "dft", "energy_above_hull_meV_per_atom": 68}, "notes_on_the_results": {"notes": ["By their coarse meshes of k-points, the list's energies can be several meV off.", "Spins are opposed in 2/3 of the Np–Np pairs at 6.92 Å and in 2/3 at 8.87 Å. The spins form alternating (110) layers, 5.3 Å apart. With its spins parallel, the net moment is 2.00 μB per formula unit, which counts the spin outside the spheres too.", "This is the lowest state found from seven collinear starts. The list's distances and energies, per Np, are from rougher runs with fewer k-points, on the structure relaxed from parallel spins. With the full k-points, and relaxed only where that promised a gain, this state lies 4.8 meV per Np below parallel spins. Relaxing this order promised next to no gain, so its structure is the one to which the parallel start relaxed. The list leaves out further states, from −1.4 up.", "An order of the f orbitals strains the crystal by up to 0.8% and shifts atoms by up to 0.02 Å, which is averaged out in the structure that is given.", "The electrons with a U may settle in several states, and this is the lowest that a search found in this cell. The orbitals with a U have less symmetry than the starting structure, and the atoms were free to follow. A run that starts from free atoms' orbitals, with high parallel spins, ends instead in a metal. That lies 45 meV per atom above the lowest state that a search of the orbitals finds, with both on a starting guess that a learned potential had relaxed and DFT hadn't."]}}